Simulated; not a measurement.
{"formula": "Sc2SbS", "space_group": "R3m", "property": "Bader charges", "method": {"name": "r²SCAN, with Bader's analysis of the density", "program": "our DFT code", "known_error": "In our tests on over 100 crystals, our DFT code's and VASP's mean charges of an element differed by 0.01 e in the median, and by about 0.3 e at most, in perchlorates, where our DFT code's match a calculation with all the electrons."}, "notes": ["Sites are numbered by element in the order of the structure's list, and are given only where an element's atoms differ by 0.05 e or more.", "A Bader charge is not an oxidation state: in a salt it's usually smaller, and in an alloy it also counts how the atoms share the space.", "Our own script averages the atoms' charges, and gives any maximum of the density on a bond between two like atoms of a non-metal or metalloid to those atoms.", "Electrons between the atoms, as in an electride, count as an atom's unless the density has a maximum there.", "The values leave out spin–orbit coupling."], "caution": "The crystal's structure or ground state is in some doubt; see the notes after the results.", "structure": {"cell": {"a": 3.821, "c": 20.301}, "sites": [["Sc", "3a", 0, 0, 0], ["Sc", "3a", 0, 0, 0.1879], ["Sb", "3a", 0, 0, 0.4268], ["S", "3a", 0, 0, 0.5972]], "relaxed_in": "r²SCAN", "starting_structure": "a calculated one from the Alexandria database"}, "values": {"mean_charges_e": {"Sc": 1.57, "Sb": -1.49, "S": -1.65}, "charges_of_unlike_sites_e": {"Sc1": 1.6, "Sc2": 1.54}, "mean_basin_volumes_Å3": {"Sc": 11.9, "Sb": 35.1, "S": 26.7}}, "ground_state": {"method": "r²SCAN", "program": "our DFT code", "energy_above_hull_meV_per_atom": 129, "magnetic_order": "none"}, "notes_on_the_results": {"notes": ["The remaining notes are on the crystal's structure and ground state.", "The crystal lies 129 meV per atom above another structure of this formula, one from OQMD in space group Pnma."]}, "run_times": {"this_property": ["Our DFT code, r²SCAN single point with Bader charges (4 atoms, 2,916 k-points): 19 s on 4 vCPUs (AMD EPYC)."]}}